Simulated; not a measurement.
{"formula": "NiCoP2O7", "space_group": "C2", "property": "dielectric response", "method": {"name": "r²SCAN+U (U = 2.4 eV on Ni and 2.3 eV on Co) finite displacements for the vibrations and the Born charges, by forces and Berry phases, and HSE06 perturbation theory for the electronic permittivity, at 0 K, in its magnetic order", "program": "dft", "known_error": "In our tests of this method on magnetic insulators in which HSE06 gave a value, most of them with a U, the electronic permittivity was typically 5% from the measured one (12 crystals, whose mean errors reached 10%), and the static one typically 7% (15, many measured at room temperature, whose mean errors reached 21%)."}, "notes": ["Perturbation theory here doesn't take r²SCAN with spin, so the electronic permittivity is HSE06's, on the same structure.", "The indices and the reflectance, at normal incidence, hold well below the gap and above the vibrations, and the polarisability is by Clausius and Mossotti's relation. A single permittivity is a mean over directions, and the single index and the reflectance follow from the mean electronic permittivity. The principal indices are listed lowest first, and the birefringence is their spread.", "Tensors have x along a and y in the plane of a and b, and a Born tensor is that of the atom at its site's listed position, with a row for each direction of the field. An element's sites are numbered in the structure's order.", "The listed frequencies are harmonic, at Γ and transverse, with each degenerate set given once. Stability away from Γ wasn't calculated.", "The static permittivity is for a cell that keeps its shape, so it leaves out any part from a piezoelectric strain.", "The remaining notes are on the crystal's structure and ground state.", "In our tests on oxides, the gap in r²SCAN with a U missed measured ones by 0.5 eV on average, and was about as often too wide as too narrow.", "r²SCAN+U can choose the wrong magnetic order, or give one to a crystal that really has none."], "values": {"static_permittivity": 8.97, "electronic_permittivity": 3.08, "ionic_permittivity": 5.89, "refractive_index": 1.76, "principal_refractive_indices": [1.744, 1.755, 1.767], "birefringence": 0.023, "reflectance_below_the_gap": 0.075, "electronic_polarisability_Å3_per_formula_unit": 11.5, "static_permittivity_tensor": [[10.7, 0, -2.74], [0, 6.81, 0], [-2.74, 0, 9.4]], "electronic_permittivity_tensor": [[3.11, 0, 0.02], [0, 3.08, 0], [0.02, 0, 3.05]], "born_charges_e": [{"site": "Ni", "mean": 2.29, "tensor": [[2.38, 0, 0.05], [0, 2.35, 0], [0.08, 0, 2.14]]}, {"site": "Co", "mean": 2.43, "tensor": [[2.42, 0, 0.12], [0, 2.51, 0], [0.16, 0, 2.36]]}, {"site": "P", "mean": 4.03, "tensor": [[4.26, 0.16, -0.1], [0, 3.75, 0.02], [-0.17, 0.03, 4.07]]}, {"site": "O1", "mean": -2.09, "tensor": [[-3.98, 0, 0.87], [0, -1.0, 0], [0.84, 0, -1.3]]}, {"site": "O2", "mean": -1.82, "tensor": [[-1.57, 0.02, -0.67], [0.02, -1.5, 0.01], [-0.58, 0.01, -2.41]]}, {"site": "O3", "mean": -1.75, "tensor": [[-1.51, -0.01, 0.08], [0.04, -2.13, 0.69], [0.09, 0.74, -1.61]]}, {"site": "O4", "mean": -1.77, "tensor": [[-1.6, 0.05, 0.17], [-0.03, -2.05, -0.68], [0.12, -0.74, -1.65]]}], "infrared_active_frequencies_cm-1": [103, 107, 130, 168, 186, 201, 214, 223, 272, 299, 326, 360, 378, 398, 414, 421, 492, 511, 525, 527, 565, 575, 725, 938, 1037, 1059, 1067, 1083, 1103, 1147], "permittivity_that_each_adds": [1.35, 0.3, 0.06, 0.49, 0.72, 0.05, 0.0, 0.15, 0.73, 0.0, 0.35, 0.0, 0.0, 0.0, 0.0, 0.12, 0.02, 0.34, 0.28, 0.0, 0.03, 0.11, 0.0, 0.13, 0.06, 0.28, 0.15, 0.04, 0.01, 0.11], "other_optical_frequencies_cm-1": [], "highest_polar_longitudinal_frequency_cm-1": 1240}, "structure": {"cell": {"a": 6.482, "b": 8.319, "c": 4.476, "beta": 103.02}, "sites": [["Ni", "2a", 0, 0, 0], ["Co", "2a", 0, 0.3722, 0], ["P", "4c", 0.2176, 0.6813, 0.4059], ["O", "2b", 0, 0.6611, 0.5], ["O", "4c", 0.1223, 0.1854, 0.2865], ["O", "4c", 0.2175, 0.8362, 0.2264], ["O", "4c", 0.2354, 0.5313, 0.2165]], "relaxed_in": "r²SCAN+U (U = 2.4 eV on Ni and 2.3 eV on Co)", "starting_structure": "a calculated one from the Open Quantum Materials Database"}, "ground_state": {"method": "r²SCAN+U", "program": "dft", "energy_above_hull_meV_per_atom": 10, "magnetic_order": "antiferromagnetic"}, "notes_on_the_results": {"notes": ["Of the 5.89 that the ions add to the mean permittivity, 1.35 comes from the vibration at 103 cm⁻¹ (kinetic energy 76% Co and 12% Ni), 0.73 from that at 272 cm⁻¹ (39% Ni, 36% O, 14% Co and 10% P) and 0.72 from that at 186 cm⁻¹ (69% Ni and 17% O). The polar vibrations' mean frequency, weighted by what each adds and taken over inverse squares, is 165 cm⁻¹.", "The lowest optical vibration's kinetic energy is 76% Co and 12% Ni, and the highest one's 90% O.", "For comparison, the crystal was relaxed again and calculated wholly in PBEsol, with a U of 3.32 eV on Co and 6.2 eV on Ni. Its volume there is 0.4% smaller. Its gap on the k-mesh is then 3.12 eV. That gives a mean electronic permittivity of 3.57 and no firm static one, with the lowest vibration at 244i cm⁻¹. That relaxation, and any run in PBEsol with phonons or Berry phases, count in this record's times, but not in its values."]}, "run_times": {"this_property": ["r²SCAN+U finite-difference Γ-point phonons with their ground state (22 atoms, 40 k-points, spin-polarised): 26 min on 16 vCPUs (Intel Xeon).", "r²SCAN+U single point with Berry-phase polarisation, 34 runs (22 atoms, 60 k-points, spin-polarised): 11 to 70 s each on 16 vCPUs, summing to 17 min.", "HSE06 single point (22 atoms, 12 k-points, spin-polarised): 4.5 min on 16 vCPUs (AMD EPYC).", "HSE06 DFPT permittivity and Born charges with their ground state (22 atoms, 12 k-points, further k-points of its own for the field's response, spin-polarised): 4.2 min on 16 vCPUs (AMD EPYC).", "PBEsol+U single point, 4 runs (22 atoms, spin-polarised): from 11 s (24 k-points, light settings) to 42 s (40 k-points) on 4 vCPUs (AMD EPYC), summing to 83 s.", "PBEsol+U single point (22 atoms, 180 k-points, spin-polarised): 17 s on 16 vCPUs (AMD EPYC).", "PBEsol+U search for the lowest filling of the orbitals, 2 runs (22 atoms, 12 k-points, spin-polarised, light settings): 23 to 50 s each on 4 vCPUs (AMD EPYC).", "PBEsol+U relaxation (22 atoms, 40 k-points, spin-polarised, 7 steps): 16 s on 16 vCPUs (AMD EPYC).", "PBEsol+U single point with band energies, 3 runs (22 atoms, 180 k-points, spin-polarised): from 18 s (bands at 10 k-points) to 41 s (bands at 110 k-points) on 16 vCPUs (AMD EPYC), summing to 86 s.", "PBEsol+U DFPT Γ-point phonons, permittivity and Born charges with their ground state (22 atoms, 40 k-points, spin-polarised): 56 min on 16 vCPUs (Intel Xeon).", "Together these used 29 vCPU-hours."]}}